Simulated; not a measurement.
{"formula": "VSBr", "space_group": "P2_1/m", "property": "electric field gradients and quadrupole couplings", "method": {"name": "r²SCAN+rVV10", "program": "dft", "known_error": "In our tests on 74 crystals, none a known magnet or with a U, 83 quadrupole couplings lay typically 10% from the measured ones, but small ones can be far off, and in four salts with nearly degenerate d orbitals Fe's Mössbauer splittings were mostly 1.6 to 3 times too large."}, "notes": ["The gradients are for atoms at rest. Vzz is the tensor's principal value of largest size. A coupling is the size of eQVzz/h, for the isotope's tabulated quadrupole moment Q (Stone, IAEA, INDC(NDS)-0833, 2021).", "The gradients are those of the magnetic state, whose order, uneven filling of the orbitals or slight distortion can give a site a gradient or an asymmetry that the structure's symmetry forbids. Where it makes a site's atoms differ, the largest is given. An NQR line leaves out the hyperfine field of that order, which would split it.", "The remaining notes are on the crystal's structure and ground state.", "Without a U, the gap in r²SCAN+rVV10 of a compound with moments on an open d shell can be several times too narrow.", "r²SCAN+rVV10 can choose the wrong magnetic order, or give one to a crystal that really has none."], "caution": "The crystal's structure or ground state is in some doubt; see the notes after the results.", "structure": {"cell": {"a": 6.06, "b": 3.544, "c": 6.403, "beta": 108.48}, "sites": [["V", "2e", 0.1998, 0.25, 0.4954], ["S", "2e", 0.9943, 0.25, 0.7377], ["Br", "2e", 0.503, 0.25, 0.2661]], "relaxed_in": "r²SCAN+rVV10", "starting_structure": "a calculated one from the Alexandria database"}, "values": {"sites": {"V": {"Vzz_1e21_V_per_m2": 3.52, "asymmetry": 0.41, "isotope": "51V", "quadrupole_coupling_size_MHz": 4.42, "highest_NQR_line_MHz": 0.931}, "S": {"Vzz_1e21_V_per_m2": -3.32, "asymmetry": 0.19, "isotope": "33S", "quadrupole_coupling_size_MHz": 5.58, "highest_NQR_line_MHz": 2.81}, "Br": {"Vzz_1e21_V_per_m2": 7.22, "asymmetry": 0.34, "Vzz_axis": "at 53° to its shortest bond (to V)", "isotope": "79Br", "quadrupole_coupling_size_MHz": 53.9, "highest_NQR_line_MHz": 27.5}}}, "ground_state": {"method": "r²SCAN+rVV10", "program": "dft", "energy_above_hull_meV_per_atom": 6, "magnetic_order": "ferromagnetic", "kind_of_order_is_decided_in_this_method": false}, "notes_on_the_results": {"notes": ["By Löwdin's projections, Br's p orbital along the axis of Vzz holds 1.75 electrons, and the two across it 1.81 each on average. These counts move charge from anions to cations, so they compare only between sites with like neighbours, and to about 0.03 electron. In our tests an imbalance of under 0.2 electron followed the gradient poorly.", "The remaining notes are on the crystal's structure and ground state.", "The magnetic order is undecided, since the lowest states are too close to rank with confidence.", "The gap depends on the order: in r²SCAN+rVV10 and on the same k-points, another state, with opposed spins and no net moment, has a gap that is 0.16 eV wider."]}, "run_times": {"this_property": ["r²SCAN+rVV10 single point with electric field gradients (6 atoms, 288 k-points, spin-polarised): 20 s on 16 vCPUs (Intel Xeon).", "r²SCAN+rVV10 single point (6 atoms, 288 k-points, spin-polarised): 24 s on 16 vCPUs (Intel Xeon).", "Together these used 12 vCPU-minutes."]}}